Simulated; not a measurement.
{"formula": "C18H17ClO2S", "space_group": "P-1", "property": "band gap", "method": {"name": "HSE06, without phonons or spin–orbit coupling, but for the values that name the coupling", "program": "dft", "known_error": "In our tests on crystals of molecules or rare-gas atoms, HSE06's gap was 2 to 4.6 eV narrower than our G₀W₀'s and 3.8 narrower than one measured band gap, though 0.3 above one edge of absorption."}, "notes": ["HSE06's band edges were sought on its k-mesh, at points where the ground state's bands lie at or near their edges, and where its own levels pointed to a narrower gap. So a place that symmetry doesn't fix is usually taken from those bands, and is only rough.", "Coordinates of k are in the reciprocal axes of the conventional cell."], "values": {"band_gap_eV": 4.06, "gap_type": "indirect, but nearly direct", "valence_top_at": "near k = (0.33, 0.35, −0.24)", "conduction_bottom_at": "near k = (0.13, 0.07, −0.27)", "least_direct_gap_eV": 4.08, "least_direct_gap_at": "near k = (0.22, 0.44, −0.44)", "band_gap_with_spin_orbit_eV": 4.06}, "structure": {"cell": {"a": 7.288, "b": 7.879, "c": 14.255, "alpha": 105.66, "beta": 97.39, "gamma": 103.64}, "sites": [["C", "2i", 0.0105, 0.0888, 0.3721], ["C", "2i", 0.0082, 0.3281, 0.1109], ["C", "2i", 0.0602, 0.826, 0.8603], ["C", "2i", 0.0489, 0.0506, 0.137], ["C", "2i", 0.089, 0.3547, 0.5586], ["C", "2i", 0.0923, 0.0617, 0.717], ["C", "2i", 0.0983, 0.7653, 0.4765], ["C", "2i", 0.1271, 0.8949, 0.5684], ["C", "2i", 0.1336, 0.5029, 0.6565], ["C", "2i", 0.1819, 0.358, 0.0788], ["C", "2i", 0.1982, 0.2059, 0.4088], ["C", "2i", 0.2209, 0.0747, 0.1036], ["C", "2i", 0.231, 0.3357, 0.5023], ["C", "2i", 0.2541, 0.753, 0.4185], ["C", "2i", 0.2757, 0.1268, 0.7034], ["C", "2i", 0.285, 0.2299, 0.0751], ["C", "2i", 0.3577, 0.1969, 0.3527], ["C", "2i", 0.4431, 0.2807, 0.7635], ["H", "2i", 0.0714, 0.5713, 0.8856], ["H", "2i", 0.0432, 0.5953, 0.6546], ["H", "2i", 0.1028, 0.4455, 0.7165], ["H", "2i", 0.1956, 0.8488, 0.8353], ["H", "2i", 0.2107, 0.7625, 0.3442], ["H", "2i", 0.2353, 0.4794, 0.0575], ["H", "2i", 0.2841, 0.5848, 0.6757], ["H", "2i", 0.2839, 0.6198, 0.4079], ["H", "2i", 0.3026, 0.9759, 0.1015], ["H", "2i", 0.3403, 0.0574, 0.3053], ["H", "2i", 0.3759, 0.4274, 0.5335], ["H", "2i", 0.3616, 0.2843, 0.3044], ["H", "2i", 0.3877, 0.8608, 0.4557], ["H", "2i", 0.4099, 0.3535, 0.8327], ["H", "2i", 0.4306, 0.7664, 0.2197], ["H", "2i", 0.497, 0.2441, 0.4042], ["H", "2i", 0.4822, 0.3767, 0.7215], ["O", "2i", 0.133, 0.7685, 0.1787], ["O", "2i", 0.2997, 0.0267, 0.6147], ["S", "2i", 0.0369, 0.1569, 0.8321], ["Cl", "2i", 0.4998, 0.7376, 0.9675]], "relaxed_in": "r²SCAN+rVV10", "starting_structure": "a measured one from the Crystallography Open Database"}, "ground_state": {"method": "r²SCAN+rVV10", "program": "dft", "energy_above_hull_meV_per_atom": 189, "band_gap_eV": 3.35, "magnetic_order": "none"}, "notes_on_the_results": {"notes": ["Spin–orbit coupling doesn't change the gap in r²SCAN on this structure, and so is taken not to change HSE06's."]}, "run_times": {"this_property": ["HSE06 single point with band energies (78 atoms, 8 k-points, bands at 8 k-points): 45 s on 32 vCPUs (Intel Xeon).", "r²SCAN single point, 2 runs (78 atoms): 18 s (18 k-points) and 18 s (64 k-points) on 16 vCPUs.", "r²SCAN single point with band energies, 2 runs (78 atoms, 18 k-points): 25 s (bands at 76 k-points) and 28 s (bands at 96 k-points) on 16 vCPUs (AMD EPYC).", "r²SCAN+SOC single point with band energies (78 atoms, 18 k-points, with a search for the band edges over many further k-points): 2.1 min on 16 vCPUs (Intel Xeon).", "Together these used 81 vCPU-minutes.", "Of these, the runs added for a study of the band edges with spin–orbit coupling (methods run: r²SCAN, r²SCAN+SOC) used 57 vCPU-minutes.", "A calculation may also rest on runs that weren't added for it."]}}